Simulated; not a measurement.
{"film": "amorphous In–Ga oxide (In:Ga = 1:2)", "defect": "one F in place of an O", "series": "F atoms in place of O in amorphous In–Ga oxide (In:Ga = 1:2), from site to site", "method": "Plane-wave PAW DFT in our DFT code, at the one k-point (¼, ¼, ¼) and at the film's own fixed lattice. r²SCAN found the structures, with the middle of a smooth cutoff at 330 eV in the searches and then at 540 eV. HSE06, DD-PBE0 and HISS are single points at those structures, at 510 eV. DD-PBE0 has 1/ε∞ = 0.284 of exact exchange, by the film's calculated ε∞, and HISS is a double range-separated hybrid. An even number of electrons was relaxed without spin, and then tested for a lower magnetic state in r²SCAN, but not in the hybrids. \"HSE06, relaxed\" is no single point, but has each structure converged again in HSE06. At each charge DFT relaxed starting structures about the site. Where a first round of those gave a form of the wanted sort, with an even number of electrons, a learned potential proposed more. The lowest form of that sort was taken, which needn't be the lowest in the cell. Where hops were searched, it then settled, step by step, into any lower minimum that it reaches with its charge kept, either over less than 0.2 eV or, if that minimum is no hop away, by a way no higher than its lowest hop. The film wasn't annealed about it. At +1 it's the ion F⁻ at the chosen O's site, or within 2.5 Å of it. At −1, r²SCAN searched for a form that traps two further electrons on metals, of which one lies within 4.2 Å of that site or of the ion. Where there is none, or the level (+1/−1) lies over the conduction edge, it's a shallow donor as far as this search shows, and any such trap is at most metastable. Its starts had the ion at or beside its site, so that form and level are for an ion that has had no time to diffuse away. Parting into a neutral vacancy and a distant ion is often lower, and is estimated apart, where both were calculated. That adds the vacancy's formation energy to that of the added ion that is its cell's lowest in r²SCAN, with no interaction or barrier. Charge 0 wasn't searched, since all three traps of one electron that we tested gave it to the band in a larger cell. A formation energy has the Fermi level at the same method's conduction edge, counts F from ½F₂ and O from ½O₂ at rest, and has Kumagai and Oba's correction for a charge's images. A level (q/q′) is the Fermi level at which those charges' lowest forms tie. Unless they say otherwise, levels are counted from the same method's conduction edge in the perfect cell, with its atoms at rest, so a positive one is in the band. The valence edge is that cell's highest filled level, and a level under it means that the holes would rather be in the band. Two charges' forms may lie at different places, and what is calculated from both then includes the energy of that move. The edges are from a 2×2×2 mesh through Γ. Electrons that spread over more than a quarter of the atoms are the band's, and give no value. Atoms' charges and spins, lengths and harmonic wavenumbers are r²SCAN's, the last with all but the defect's own atoms held. A free energy adds the ideal gases, those atoms' modes and an O₂'s spin states, less the chosen O's three modes for each O of the film that those atoms include or replace, and no other change in the film's vibrations or edges. To see whether the glass itself had relaxed, each of r²SCAN's forms was undone and relaxed, which can miss a gain. A form one hop away wasn't, and may include one. It's the end of a hop that was recorded, and others may end lower. In, Ga and Zn count as bonded to O, F or N within 2.65, 2.35 and 2.5 Å, and to Cl within 0.35 more. Two anions are bonded within 2.1 Å, or 2.3 with Cl. A metal's count of O leaves out an added O₂. Its bond to O is broken or made if it passes that length by 0.15 Å on both sides. Coordinates are in Å from the middle of the defect's anions, or from the O that has most of a lone hole, as are a form's distances to the chosen site and to other forms. The film's change leaves out any atom that is added or taken out, with its bonds.", "film's_making": "The film is modelled by 8 cubic, periodic and stoichiometric cells of 180 atoms, with no surface and no hydrogen of their own. A learned potential cooled each from a melt, at 10 K/ps from 1,900 to 700 K, at no pressure. r²SCAN relaxed the cells to zero pressure, though a cube keeps a shear stress of about 1 GPa, and aged them: it put a vacancy (neutral, and +2) or a proton at each O, or a hydride beside each metal atom, relaxed, undid that and relaxed again, and kept any form that was over 0.04 eV lower with no O–O or metal–metal bond. A wider search can still find lower ones. A sputtered or ALD film isn't made so, and its structure may differ.", "known_errors": "At 30 sites of ten such defects in three compositions, r²SCAN's search was repeated with up to twice the starts and other random shakes. Of their 55 forms, 51 kept their energy within 0.05 eV. The other four differed by 0.3 to 0.5 eV (20 to 35% of r²SCAN's mean gap), two each way, so a search can miss a lower form. The two that fell were among the five traps beside F or Cl, so the level (+1/−1) may well be too high, there by 0.15 eV. In cells four times as large, relaxed again in r²SCAN at the lower cutoff and with no new search, 55 formation energies moved by 0.13 eV, and 39 levels by 0.12 (root mean squares; both about 9% of that gap). Those of charged added O, of two holes and of two trapped electrons moved by up to 0.5. At the same structures, 16 r²SCAN levels differed in VASP by 0.04 eV, and 47 formation energies by 0.08 (root mean squares; 3 and 6% of that gap). From each method's conduction edge, 27 two-electron levels of added O, and of N, F or Cl in an O's place, lay on average 0.60 eV higher in r²SCAN than in the RPA with G₀W₀'s edge, and 0.42 higher in HSE06 (20 and 14% of G₀W₀'s gap). DD-PBE0's and HISS's differed from the RPA's by 2 and 4% of it (root mean squares).", "lab_check": "No energy or level of this defect in an amorphous film was compared with a measurement, so those and their trends with composition are unchecked. In crystals, the enthalpies of making ZnF₂ and GaF₃ from their metals' oxides and F₂, with O₂ given off, were compared with measured ones, at 298 K and with r²SCAN's harmonic modes. HSE06's were 2.5% off (0.05 eV for each F; a root mean square), within our bar of 0.2 eV, r²SCAN's and DD-PBE0's 3%, and HISS's 6%. In crystalline In₂O₃ and ZnO, r²SCAN's search found no form that traps further electrons. That agrees with measured films of In₂O₃ and (Mg,Zn)O, in which F is a shallow donor, though most of their F gives no carrier. HSE06's gap of amorphous InGaZnO₄ is 21% under measured ones, and DD-PBE0's and HISS's are 8 to 9% over.", "cell": {"atoms": "In24 Ga48 O108", "side_Å": 13.18, "film's_density_g/cm³": 5.82}, "site": "cell 8, site 95 (In2Ga), an O that was chosen at random, apart from its cell's others", "that_O_in_the_perfect_film": {"its_metals_(and_how_many_O_each_has)": "Ga at 1.82 Å (5 O), In at 2.10 Å (5 O), In at 2.21 Å (5 O)", "Bader_charge_e": -1.3, "electron's_potential_energy_over_the_mean_at_O_eV": 0.07, "atoms_within_3.5_Å_of_it_xyz": "O 0.00 0.00 0.00; Ga -0.27 0.77 -1.63; In -1.78 -0.38 1.05; In 1.77 -1.26 0.37; O -0.50 -1.14 -2.50; O 2.35 -0.90 -1.63; O -1.89 -2.34 0.19; O -0.49 2.82 -0.98; O 2.62 0.25 1.54; O 0.76 -2.32 1.84; Ga 1.99 2.00 1.28; O 2.22 2.15 -0.50; O -1.13 -0.30 3.02; O -2.20 1.70 1.68; O 1.04 1.34 -2.80; Ga -1.69 -2.30 -1.63; O -3.38 0.28 -0.11; O -1.80 1.35 -2.62; O 0.51 2.85 1.95"}, "cell's_gap_eV": {"r²SCAN": 1.74, "HSE06": 2.8, "DD-PBE0": 3.84, "HISS": 3.78, "HSE06, relaxed": 2.84}, "calculated_static_permittivity_in_the_correction": 12.8, "charges": [{"charge": "+1", "starting_structures": "26", "it_is": "a fluoride ion", "its_anions": [{"atom": "F", "its_metals_(and_how_many_O_each_has)": "Ga at 1.83 Å (4 O)", "Bader_charge_e": -0.78}], "from_the_chosen_site_Å": 0.11, "film's_change": {"furthest_move": "In by 1.12 Å", "move_over_0.5_Å": "3 In and 2 O", "bonds_broken": "2 In–O and 1 Ga–O", "bonds_made": "3 In–O and 1 Ga–O"}, "atoms_within_3.5_Å_xyz": "F 0.00 0.00 0.00; Ga -0.37 0.82 -1.59; In 2.05 -1.66 0.31; O -0.58 -1.02 -2.47; O -0.52 2.75 -0.90; Ga 1.93 1.80 1.32; O 2.32 -0.94 -1.60; O 2.62 0.05 1.46; O 2.17 2.06 -0.44; O -1.83 -2.39 0.32; Ga -1.61 -2.29 -1.50; O -1.19 -0.38 2.92; O 0.99 1.31 -2.75; O 0.94 -2.45 1.84; In -2.72 -0.83 1.51; O -3.28 0.39 -0.06; O 0.50 2.71 2.04; O -2.32 1.76 1.83; Ga 1.17 -1.86 -2.68; O -1.89 1.40 -2.58", "its_own_atoms'_wavenumbers_cm⁻¹": [477, 192, 168], "formation_energy_eV": {"r²SCAN": -1.0, "HSE06": -0.84, "DD-PBE0": -0.42, "HISS": -0.47, "HSE06, relaxed": -0.79}, "of_which_the_images'_correction_in_r²SCAN_eV": 0.08, "to_add_for_a_free_energy_eV": {"against": "1 bar of F₂ and 0.2 bar of O₂", "100 °C": -0.08}}, {"charge": "−1", "starting_structures": "58, of which 33 shared their charge with a band, or had no bond to hold it", "it_is": "a fluoride ion, with two electrons trapped near it", "its_anions": [{"atom": "F", "its_metals_(and_how_many_O_each_has)": "Ga at 1.85 Å (4 O), In at 2.36 Å (5 O)", "Bader_charge_e": -0.79}], "trapped_electrons": {"of_the_highest_filled_level": "In with 3 O has 25% (and gains 0.72 e), In with 4 O has 17% (and gains 0.42 e)", "closest_of_those_metals": "In–In at 2.98 Å, against 3.86 in the perfect film"}, "from_the_chosen_site_Å": 0.38, "film's_change": {"furthest_move": "O by 2.27 Å", "move_over_0.5_Å": "4 O and 1 In", "bonds_broken": "3 In–O", "bonds_made": "3 In–O and 1 Ga–O"}, "atoms_within_3.5_Å_xyz": "F 0.00 0.00 0.00; Ga -0.05 0.59 -1.75; In -1.85 -0.71 1.28; O -0.14 -1.30 -2.36; In 2.01 -1.84 0.58; O -0.18 2.62 -1.08; O -0.45 -0.28 2.80; O -1.59 -2.49 0.16; O -1.96 1.55 1.66; Ga 2.27 1.71 1.22; O 2.55 -1.07 -1.40; O -3.11 0.12 -0.17; O 2.51 1.90 -0.56; O 2.84 -0.07 1.52; O -1.61 1.16 -2.62; Ga -1.41 -2.46 -1.67; O 1.33 1.13 -2.86; O 0.85 2.68 1.85", "its_own_atoms'_wavenumbers_cm⁻¹": [462, 214, 199], "trapped_electrons'_Kohn–Sham_level_from_the_conduction_edge_eV": {"r²SCAN": -1.08, "HSE06": -1.73, "DD-PBE0": -2.65, "HISS": -2.28, "HSE06, relaxed": -1.78}, "formation_energy_eV": {"r²SCAN": 0.17, "HSE06": 0.04, "DD-PBE0": -0.35, "HISS": -0.01, "HSE06, relaxed": 0.01}, "of_which_the_images'_correction_in_r²SCAN_eV": 0.1, "to_add_for_a_free_energy_eV": {"against": "1 bar of F₂ and 0.2 bar of O₂", "100 °C": -0.07}}], "between_the_charges'_forms_in_r²SCAN_Å": {"+1 and −1": 0.4}, "levels_from_the_conduction_edge_eV": {"(+1/−1)": {"r²SCAN": 0.59, "HSE06": 0.44, "DD-PBE0": 0.04, "HISS": 0.23, "HSE06, relaxed": 0.4}}, "stablest_of_these_charges_at_the_conduction_edge,_before_any_hop": {"r²SCAN": "+1", "HSE06": "+1", "DD-PBE0": "+1", "HISS": "+1", "HSE06, relaxed": "+1"}, "those_methods_agree_on_it": true, "formation_energy_of_this_site's_bare_vacancy,_before_any_settling_elsewhere,_by_charge_eV": {"+2": {"r²SCAN": 3.9, "HSE06": 4.04, "DD-PBE0": 4.94, "HISS": 5.02, "HSE06, relaxed": 4.12}, "0": {"r²SCAN": 3.7, "HSE06": 3.4, "DD-PBE0": 3.44, "HISS": 3.7, "HSE06, relaxed": 3.4}}, "energy_of_filling_it_from_½F₂,_with_electrons_at_the_conduction_edge_eV": {"from charge 0 to +1": {"r²SCAN": -4.71, "HSE06": -4.24, "DD-PBE0": -3.86, "HISS": -4.17, "HSE06, relaxed": -4.2}, "from charge +2 to +1": {"r²SCAN": -4.91, "HSE06": -4.88, "DD-PBE0": -5.36, "HISS": -5.49, "HSE06, relaxed": -4.92}}, "if_it_parts_into_that_vacancy_and_a_distant_ion": {"added_ions_compared_in_this_cell": 2, "formation_energy_of_the_lowest_at_−1_eV": {"r²SCAN": -3.5, "HSE06": -3.39, "DD-PBE0": -3.87, "HISS": -3.92, "HSE06, relaxed": -3.42}, "its_sum_with_the_neutral_vacancy's_eV": {"r²SCAN": 0.2, "HSE06": 0.01, "DD-PBE0": -0.43, "HISS": -0.22, "HSE06, relaxed": -0.02}, "that_sum_over_the_searched_form_at_−1_eV": {"r²SCAN": 0.03, "HSE06": -0.03, "DD-PBE0": -0.08, "HISS": -0.21, "HSE06, relaxed": -0.03}, "level_(+1/−1)_with_that_sum,_from_the_conduction_edge_eV": {"r²SCAN": 0.6, "HSE06": 0.42, "DD-PBE0": 0.0, "HISS": 0.12, "HSE06, relaxed": 0.39}}, "notes": ["At charge −1, the film doesn't go back once the defect is undone, but in r²SCAN stays 0.33 eV over where it began.", "In r²SCAN, HSE06, DD-PBE0, HISS and relaxed HSE06 it's a shallow donor here, unless the ion can leave its site behind, and this form at −1 is at most metastable."], "note_on_the_runs": "A run of rough relaxations has up to four, with the time of all and the steps of the longest.", "run_times": ["rough r²SCAN relaxations of a search, in our DFT code, 40 runs (180 atoms): 132 to 1,301 s each on 4 vCPUs (AMD EPYC, Intel Xeon).", "relaxations with a learned potential, and not DFT (180 atoms): 11 s on one shared H100.", "r²SCAN relaxation and single point, in our DFT code, 4 runs (180 atoms): 213 to 427 s each on 8 vCPUs (AMD EPYC, Intel Xeon).", "single points in HSE06, DD-PBE0, HISS, with the search for lower states, in our DFT code, 2 runs (180 atoms): 40 to 43 s each on one H100.", "HSE06 relaxation and single point, in our DFT code, 2 runs (180 atoms): 23 to 30 s each on one H100.", "r²SCAN force constants by finite differences, in our DFT code, 3 runs (180 atoms): 224 to 354 s each on 8 vCPUs (AMD EPYC, Intel Xeon).", "the molecule F₂ in each method, with its modes, in our DFT code (2 atoms): 392 s on 8 vCPUs (Intel Xeon).", "the molecule O₂ in each method, in our DFT code (2 atoms): 44 s on one H200.", "rough r²SCAN relaxations of a search, in our DFT code (180 atoms): 70 s on 8 vCPUs (AMD EPYC).", "single points in HSE06, DD-PBE0, HISS, with the search for lower states, in our DFT code (180 atoms): 38 s on one H200.", "HSE06 relaxation and single point, in our DFT code (180 atoms): 19 s on one H200.", "single points in r²SCAN, HSE06, DD-PBE0, HISS, with the search for lower states, in our DFT code (180 atoms): 131 s on one H200.", "single points in HSE06, with the search for lower states, in our DFT code (180 atoms): 2,797 s on 32 vCPUs (Intel Xeon)."]}